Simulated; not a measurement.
{"formula": "C10H10Na2O8S2", "space_group": "P2_1/c", "property": "point defect", "of": {"defect": "C vacancy", "site": ["C", "4e", 0.4929, 0.1326, 0.8545]}, "method": {"name": "r²SCAN+rVV10 supercell at one k-point, searched from several starting structures in PBEsol, corrected for its size, and set against HSE06's band edges", "program": "VASP 6.6.1, with our DFT code for the band edges and the permittivity, and pydefect 0.10.1 for the correction"}, "notes": ["The remaining notes are on the crystal's structure and ground state.", "The gap in r²SCAN+rVV10 is typically 20 to 30% too narrow, by our tests."], "caution": "Some of these results are doubtful; see the notes after them.", "values": {"host_band_gap_eV": 3.75, "stable_charges": [0], "transition_levels": [], "formation_energy_with_fermi_level_at_valence_band_top_eV": {"+1": 1.01, "0": 0.14, "-1": 4.44}, "formation_energy_with_fermi_level_in_mid_gap_eV": 0.14, "growth_for_these_energies": {"chemical_potentials_from_elements_at_0_K_eV": {"C": 0.0}, "in_equilibrium_with": ["the phases into which the crystal would decompose, in its place", "elemental C", "solid H₂O from the Materials Project", "solid Na₂SO₄ from the Materials Project", "solid Na₂S·9H₂O"]}}, "structure": {"cell": {"a": 11.388, "b": 5.481, "c": 10.557, "beta": 97.23}, "sites": [["Na", "4e", 0.0874, 0.0976, 0.1599], ["H", "4e", 0.1227, 0.1456, 0.8806], ["H", "4e", 0.1336, 0.5798, 0.2943], ["H", "4e", 0.3156, 0.237, 0.8662], ["H", "4e", 0.3201, 0.5635, 0.6419], ["H", "4e", 0.4674, -0.0196, 0.7919], ["C", "4e", 0.3529, 0.6298, 0.0273], ["C", "4e", 0.3865, 0.6787, 0.6076], ["C", "4e", 0.4077, 0.2232, 0.3968], ["C", "4e", 0.4385, 0.0247, 0.4802], ["C", "4e", 0.4929, 0.1326, 0.8545], ["O", "4e", 0.0922, 0.0752, 0.7979], ["O", "4e", 0.1351, 0.7354, 0.5424], ["O", "4e", 0.1745, 0.1692, 0.5173], ["O", "4e", 0.1833, 0.6077, 0.8395], ["S", "4e", 0.1994, 0.5813, 0.9792]], "relaxed_in": "r²SCAN+rVV10", "starting_structure": "a measured one from the Crystallography Open Database"}, "ground_state": {"method": "r²SCAN+rVV10", "program": "our DFT code", "energy_above_hull_meV_per_atom": 147, "magnetic_order": "none"}, "notes_on_the_results": {"notes": ["Charges from +2 to −2 were calculated, in a supercell of 128 atoms whose images lie 11.0 Å apart. There, at one mean-value k-point, away from Γ, VASP relaxed 13 defect structures with PBEsol, and then, with r²SCAN+rVV10, the best at each charge that the defect held. A relaxation stops, often at its first step in the second functional, once it is predicted to gain under 4 meV more in the first or 8 meV in the second, and that gain is counted. One that runs out of steps may have up to 50 meV left. The size correction (after Kumagai and Oba) uses a static permittivity of 3.8 to 4.8 by axis. Of two sites it is on the one that is lowest at a charge of 0, by 0.38 eV in PBEsol. Its other charges were started only there, and on another site its levels may differ. Of the five sites that C has, only three were calculated.", "Aligned by the mean electrostatic potential, HSE06's valence-band top lies 0.34 eV below r²SCAN+rVV10's, and its conduction-band bottom 0.34 eV above r²SCAN+rVV10's, whose gap is 3.07 eV with the supercell's settings. Unless it is said below, a deep level stays put while those edges move, so its depth changes by that edge's shift.", "The defect is neutral at every Fermi level, with no level in the gap. No negative state was found to be stable in the gap (though the crossing (0/−2) lies only 0.26 eV inside the conduction band).", "At a charge of 0, one H atom nearby moves 2.1 Å, into the empty site, and then has 1 C at 1.10 Å, while one other H atom moves 1.2 Å, and 3 atoms have between them formed 1 C–H bond of 1.10 Å and 1 C–C bond of 1.50 Å.", "At a charge of −2 it or the atoms near it can rearrange, but the best such structure that was found misses being stable by 0.53 eV where it comes nearest: one H atom nearby moves 1.4 Å away from the site, and then has 1 C at 1.11 Å, while 2 other H atoms move 0.7 to 0.9 Å towards the site, and 4 atoms have between them formed 1 C–H bond of 1.11 Å and 1 C–C bond of 1.40 Å.", "By these energies the crystal can't form from H₂ and O₂ at 1000 K and 1 bar (−0.71 eV for H and −1.10 eV for O), so, of the growths that its competing phases allow, the one that needs the least of those gases is taken, whether or not it is the best. These energies put the crystal 147 meV per atom above its competing phases of other formulas, so it is taken as level with them, which narrows the chemical potentials' range or fixes them.", "It didn't settle on every site, so a lower one may have been missed.", "These numbers aren't settled, and are only for information. With the Fermi level at the valence-band top, the formation energy came out at 8.15 eV at a charge of −2.", "With the Fermi level at the valence-band top, the formation energy is 2.27 eV at a charge of +2. By these runs that charge is never stable, and in a larger cell the defect may not keep it.", "No growth is in equilibrium with so unstable a crystal. Its own atoms' chemical potentials are on average 0.15 eV higher than those that are used, and one element's may be many times that, which would shift the formation energies, but not the levels.", "Only the nearest neighbours are listed, so longer bonds may be left out. HSE06 often makes so wide a gap too narrow, by a few tenths of an eV or, in the widest, by over 2 eV, so levels may lie further from one edge or both than is given, and one just inside the true gap may be missed. The edges' error also passes into the formation energies of charged states, and of those with a shallow or localised carrier.", "The remaining notes are on the crystal's structure and ground state.", "Its volume ends 5% smaller than in the measured structure from which it began."], "on_the_method": {"known_error": "This sort of defect wasn't checked systematically, but donors' levels deeper than 0.1 eV were 0.4 eV from measured ones on average, and anion vacancies' 0.6 eV; formation energies were 0.5 eV off for Schottky and Frenkel pairs, nearly all in halides, and a like calculation of neutral oxygen vacancies was 0.8 eV off."}}, "run_times": {"this_property": ["Our DFT code, r²SCAN single point, 2 runs (64 atoms): 9 s (16 k-points) and 17 s (72 k-points) on 16 vCPUs (AMD EPYC).", "Our DFT code, r²SCAN single point with band energies, 3 runs (64 atoms): from 10 s (36 k-points, bands at 4 k-points) to 37 s (16 k-points, bands at 67 k-points) on 16 vCPUs (AMD EPYC), summing to 62 s.", "Our DFT code, HSE06 single point with band energies (64 atoms, 8 k-points, bands at 1 k-point): 1.8 min on 32 vCPUs (Intel Xeon).", "Our DFT code, r²SCAN DFPT Γ-point phonons, permittivity and Born charges with their ground state (64 atoms, 16 k-points, further k-points of its own for the field's response): 2.8 min on 16 vCPUs (AMD EPYC).", "pydefect, finite-size charge corrections, 13 runs: 2 to 4 s each on 4 vCPUs, summing to 30 s.", "Its runs, timed or not, include those on the perfect crystal, and any on an element, but not those behind its hull of competing phases."]}}